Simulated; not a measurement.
{"formula": "YRhIrB2", "space_group": "I-4m2", "property": "Mössbauer parameters", "of": {"nucleus": "193Ir"}, "method": {"name": "r²SCAN", "program": "dft", "known_error": "These runs use's own PAW data, which differ from the ground state's."}, "notes": ["Spin–orbit coupling is left out, which can move the gradients at and beside Ir. In our tests it moved some heavy elements' by next to nothing, and Bi's in Bi₂Se₃ by over half."], "structure": {"cell": {"a": 3.833, "c": 9.445}, "sites": [["Y", "2a", 0, 0, 0], ["Rh", "2c", 0, 0.5, 0.25], ["Ir", "2d", 0, 0.5, 0.75], ["B", "4e", 0, 0, 0.3541]], "relaxed_in": "r²SCAN", "starting_structure": "a calculated one from the Alexandria database"}, "values": {"sites": {"Ir": {"isomer_shift_mm_per_s": 0.6, "quadrupole_splitting_mm_per_s": 3.16, "Vzz_1e21_V_per_m2": 20.5, "asymmetry": 0, "Vzz_axis": "along c"}}}, "ground_state": {"method": "r²SCAN", "program": "dft", "energy_above_hull_meV_per_atom": 54, "magnetic_order": "none"}, "notes_on_the_results": {"notes": ["The parameters are for atoms at rest. Velocities are for the γ ray of 73 keV. The splitting has the sign of eQVzz, for the ground level's tabulated quadrupole moment Q of +751 mb (Stone, IAEA, INDC(NDS)-0833, 2021).", "By Löwdin's projections in the DFT code, Ir's d orbitals hold 7.83 electrons, and dxy + dx²−y² − (dxz + dyz)/2 − dz² is −0.21, with z along the axis of Vzz. These counts move charge from anions to cations, so they compare only between sites with like neighbours, and to about 0.03 electron. A positive imbalance makes Vzz more positive, but uneven p orbitals, which aren't counted, often outweigh it.", "The isomer shift is against Ir metal, from the density at the nucleus by a straight line that is fitted to the measured shifts of 7 sites. So few sites make the known error itself unsure, and five of them are complex ions, which we calculated in salts of our own choice."]}, "run_times": {"this_property": ["r²SCAN single point with electric field gradients (5 atoms, 5,400 k-points): 64 s on 4 vCPUs (Intel Xeon).", "r²SCAN single point with electric field gradients on a coarser k-mesh as a check (5 atoms, 3,087 k-points): 11 s on 4 vCPUs (Intel Xeon).", "r²SCAN single point (5 atoms, 1,600 k-points): 17 s on 4 vCPUs (AMD EPYC).", "Together these used 6.1 vCPU-minutes."]}}